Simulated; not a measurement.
{"series": "Core levels of the products of the adsorption of trimethylsilyl compounds, Me3SiX, on bare Ir(111)", "what_changes": "the group X", "about": "These values are gathered from the members' own records, and the series may have further members that aren't given here. A pair of members is compared in the methods that have both. The methods disagree on it if two put it in opposite orders, each by more than any stated margin, and it's otherwise too close to tell if one is within that margin. Signs are counted likewise. A percentage is null where the mean size is within the margin. Agreement between methods doesn't show that they're right.", "quantities": [{"quantity": "Si 2p3/2 binding energy from the Fermi level, in eV", "methods_and_checks": ["Plane-wave PAW DFT in VASP 6.6.1, as the difference of total energies with and without a core hole, corrected on a surface for the hole's periodic images. Each functional takes the same structure, which r²SCAN+rVV10 in our DFT code relaxed, mostly from a learned potential's proposal. Each element's binding energies are tied to one measured line, so the functionals' agreement on their size shows little, and it's their changes between members that test them. The runs have a frozen core, and on our test molecules r²SCAN's 2p shifts of Al, Si, P and S were on average 6 to 7% larger than all-electron PySCF's, by up to 0.6 eV, and some metals' were off by as large a share or more. A small shift whose initial- and final-state parts nearly cancel can be off by a larger one. A member with unlike atoms of an element gives the sort that its note names. Unless the quantity names an element, that atom can be of another element from one member to the next, as the one that binds comes first. Outside metals each face has its own zero, its vacuum level, so a change of binding energy between faces includes that of their potentials, and spectra wouldn't show it as it stands. Members can differ in their site and coverage, and their own records have the known errors."], "members": [{"member": "SiHMe3", "note": "2p3/2 of Si in C3H9Si, bonded to 3 C, and to Ir of the surface; its sort is unchecked against measurements", "r²SCAN": 98.97, "RPBE": 99.05, "PBEsol": 99.04}, {"member": "SiMe3Cl", "note": "2p3/2 of Si in C3H9Si, bonded to 3 C, and to Ir of the surface; its sort is unchecked against measurements", "r²SCAN": 98.84, "RPBE": 98.92, "PBEsol": 98.92}, {"member": "SiMe3(NHSiMe3)", "note": "2p3/2 of Si in C4H13NSi2, bonded to N and 2 C, and to Ir of the surface; its sort is unchecked against measurements", "r²SCAN": 100.28, "RPBE": 100.3, "PBEsol": 100.31}], "agreement": {"margin": 0.1, "all methods": {"on_each_member's_sign": {"agree": 3, "disagree": 0}, "on_each_pair's_order": {"agree": 3, "disagree": 0}}, "RPBE against r²SCAN": {"on_each_member's_sign": {"agree": 3, "disagree": 0}, "on_each_pair's_order": {"agree": 3, "disagree": 0}, "mean_difference": 0.06, "mean_absolute_difference_as_percent_of_the_mean_size": 0.1, "mean_absolute_difference_in_changes_between_members_as_percent_of_their_mean_size": 4.2}, "PBEsol against r²SCAN": {"on_each_member's_sign": {"agree": 3, "disagree": 0}, "on_each_pair's_order": {"agree": 3, "disagree": 0}, "mean_difference": 0.06, "mean_absolute_difference_as_percent_of_the_mean_size": 0.1, "mean_absolute_difference_in_changes_between_members_as_percent_of_their_mean_size": 3.5}}}, {"quantity": "shift of the named atom's line from the free molecule's, in eV", "methods_and_checks": ["Plane-wave PAW DFT in VASP 6.6.1, as the difference of total energies with and without a core hole, corrected on a surface for the hole's periodic images. Each functional takes the same structure, which r²SCAN+rVV10 in our DFT code relaxed, mostly from a learned potential's proposal. Each element's binding energies are tied to one measured line, so the functionals' agreement on their size shows little, and it's their changes between members that test them. The runs have a frozen core, and on our test molecules r²SCAN's 2p shifts of Al, Si, P and S were on average 6 to 7% larger than all-electron PySCF's, by up to 0.6 eV, and some metals' were off by as large a share or more. A small shift whose initial- and final-state parts nearly cancel can be off by a larger one. A member with unlike atoms of an element gives the sort that its note names. Unless the quantity names an element, that atom can be of another element from one member to the next, as the one that binds comes first. Outside metals each face has its own zero, its vacuum level, so a change of binding energy between faces includes that of their potentials, and spectra wouldn't show it as it stands. Members can differ in their site and coverage, and their own records have the known errors."], "members": [{"member": "SiHMe3", "note": "2p3/2 of Si in C3H9Si, bonded to 3 C, and to Ir of the surface; counted from free SiHMe3's Si bonded to H and 3 C; its sort is unchecked against measurements", "r²SCAN": -1.43, "RPBE": -1.52, "PBEsol": -1.31}, {"member": "SiMe3Cl", "note": "2p3/2 of Si in C3H9Si, bonded to 3 C, and to Ir of the surface; counted from free SiMe3Cl's Si bonded to 3 C and Cl; its sort is unchecked against measurements", "r²SCAN": -2.52, "RPBE": -2.54, "PBEsol": -2.33}, {"member": "SiMe3(NHSiMe3)", "note": "2p3/2 of Si in C4H13NSi2, bonded to N and 2 C, and to Ir of the surface; counted from free SiMe3(NHSiMe3)'s Si bonded to N and 3 C; its sort is unchecked against measurements", "r²SCAN": -0.05, "RPBE": -0.15, "PBEsol": 0.07}], "agreement": {"margin": 0.1, "all methods": {"on_each_member's_sign": {"agree": 2, "disagree": 0, "too_close_to_tell": 1}, "on_each_pair's_order": {"agree": 3, "disagree": 0}}, "RPBE against r²SCAN": {"on_each_member's_sign": {"agree": 2, "disagree": 0, "too_close_to_tell": 1}, "on_each_pair's_order": {"agree": 3, "disagree": 0}, "mean_difference": -0.07, "mean_absolute_difference_as_percent_of_the_mean_size": 5.3, "mean_absolute_difference_in_changes_between_members_as_percent_of_their_mean_size": 3.2}, "PBEsol against r²SCAN": {"on_each_member's_sign": {"agree": 2, "disagree": 0, "too_close_to_tell": 1}, "on_each_pair's_order": {"agree": 3, "disagree": 0}, "mean_difference": 0.143, "mean_absolute_difference_as_percent_of_the_mean_size": 10.7, "mean_absolute_difference_in_changes_between_members_as_percent_of_their_mean_size": 2.8}}}, {"quantity": "C 1s binding energy from the Fermi level, in eV", "methods_and_checks": ["Plane-wave PAW DFT in VASP 6.6.1, as the difference of total energies with and without a core hole, corrected on a surface for the hole's periodic images. Each functional takes the same structure, which r²SCAN+rVV10 in our DFT code relaxed, mostly from a learned potential's proposal. Each element's binding energies are tied to one measured line, so the functionals' agreement on their size shows little, and it's their changes between members that test them. The runs have a frozen core, and on our test molecules r²SCAN's 2p shifts of Al, Si, P and S were on average 6 to 7% larger than all-electron PySCF's, by up to 0.6 eV, and some metals' were off by as large a share or more. A small shift whose initial- and final-state parts nearly cancel can be off by a larger one. A member with unlike atoms of an element gives the sort that its note names. Unless the quantity names an element, that atom can be of another element from one member to the next, as the one that binds comes first. Outside metals each face has its own zero, its vacuum level, so a change of binding energy between faces includes that of their potentials, and spectra wouldn't show it as it stands. Members can differ in their site and coverage, and their own records have the known errors."], "members": [{"member": "SiHMe3", "note": "1s of C in C3H9Si, bonded to 3 H and Si; its sort is unchecked against measurements", "r²SCAN": 282.96, "RPBE": 283.04, "PBEsol": 282.96}, {"member": "SiMe3Cl", "note": "1s of C in C3H9Si, bonded to 3 H and Si; its sort is unchecked against measurements", "r²SCAN": 282.88, "RPBE": 282.97, "PBEsol": 282.91}, {"member": "SiMe3(NHSiMe3)", "note": "1s of C in CH3, bonded to 3 H, and to 2 Ir of the surface; its sort is unchecked against measurements", "r²SCAN": 284.45, "RPBE": 284.5, "PBEsol": 284.55}], "agreement": {"margin": 0.1, "all methods": {"on_each_member's_sign": {"agree": 3, "disagree": 0}, "on_each_pair's_order": {"agree": 2, "disagree": 0, "too_close_to_tell": 1}}, "RPBE against r²SCAN": {"on_each_member's_sign": {"agree": 3, "disagree": 0}, "on_each_pair's_order": {"agree": 2, "disagree": 0, "too_close_to_tell": 1}, "mean_difference": 0.0733, "mean_absolute_difference_as_percent_of_the_mean_size": 0.0, "mean_absolute_difference_in_changes_between_members_as_percent_of_their_mean_size": 2.5}, "PBEsol against r²SCAN": {"on_each_member's_sign": {"agree": 3, "disagree": 0}, "on_each_pair's_order": {"agree": 2, "disagree": 0, "too_close_to_tell": 1}, "mean_difference": 0.0433, "mean_absolute_difference_as_percent_of_the_mean_size": 0.0, "mean_absolute_difference_in_changes_between_members_as_percent_of_their_mean_size": 6.4}}}, {"quantity": "shift from the substrate's own line, of a surface atom that the species has changed, in eV", "methods_and_checks": ["Plane-wave PAW DFT in VASP 6.6.1, as the difference of total energies with and without a core hole, corrected on a surface for the hole's periodic images. Each functional takes the same structure, which r²SCAN+rVV10 in our DFT code relaxed, mostly from a learned potential's proposal. Each element's binding energies are tied to one measured line, so the functionals' agreement on their size shows little, and it's their changes between members that test them. The runs have a frozen core, and on our test molecules r²SCAN's 2p shifts of Al, Si, P and S were on average 6 to 7% larger than all-electron PySCF's, by up to 0.6 eV, and some metals' were off by as large a share or more. A small shift whose initial- and final-state parts nearly cancel can be off by a larger one. A member with unlike atoms of an element gives the sort that its note names. Unless the quantity names an element, that atom can be of another element from one member to the next, as the one that binds comes first. Outside metals each face has its own zero, its vacuum level, so a change of binding energy between faces includes that of their potentials, and spectra wouldn't show it as it stands. Members can differ in their site and coverage, and their own records have the known errors."], "members": [{"member": "SiHMe3", "note": "4f7/2 of surface Ir bonded to H and 9 Ir, and to Si of the species; its sort is unchecked against measurements", "r²SCAN": -0.39, "RPBE": -0.39, "PBEsol": -0.41}, {"member": "SiMe3Cl", "note": "4f7/2 of surface Ir bonded to 9 Ir, and to Si of the species; its sort is unchecked against measurements", "r²SCAN": -0.44, "RPBE": -0.43, "PBEsol": -0.44}, {"member": "SiMe3(NHSiMe3)", "note": "4f7/2 of surface Ir bonded to 9 Ir, and to C and Si of the species; its sort is unchecked against measurements", "r²SCAN": -0.12, "RPBE": -0.14, "PBEsol": -0.16}], "agreement": {"margin": 0.1, "all methods": {"on_each_member's_sign": {"agree": 3, "disagree": 0}, "on_each_pair's_order": {"agree": 2, "disagree": 0, "too_close_to_tell": 1}}, "RPBE against r²SCAN": {"on_each_member's_sign": {"agree": 3, "disagree": 0}, "on_each_pair's_order": {"agree": 2, "disagree": 0, "too_close_to_tell": 1}, "mean_difference": -0.00333, "mean_absolute_difference_as_percent_of_the_mean_size": 3.2, "mean_absolute_difference_in_changes_between_members_as_percent_of_their_mean_size": 9.4}, "PBEsol against r²SCAN": {"on_each_member's_sign": {"agree": 3, "disagree": 0}, "on_each_pair's_order": {"agree": 2, "disagree": 0, "too_close_to_tell": 1}, "mean_difference": -0.02, "mean_absolute_difference_as_percent_of_the_mean_size": 6.3, "mean_absolute_difference_in_changes_between_members_as_percent_of_their_mean_size": 12.5}}}]}